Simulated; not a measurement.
{"formula": "CaSbF5", "space_group": "Cc", "property": "orbital make-up of the electronic states", "method": {"name": "r²SCAN, with Löwdin's projections of the states", "program": "our DFT code", "known_error": "In our tests on 61 crystals, our DFT code and VASP agreed within 0.05 eV on a centre and 1 point on a share nine times in ten, but another choice of orbitals often changes a share by 10 to 60% of itself, and typically moves a centre by 0.1 eV, or by 0.3 for an early metal's d and 0.7 for a metal's p."}, "notes": ["Our DFT code projects the states on free atoms' orbitals, made orthogonal by Löwdin's method, and our own script averages over energy, so counts and shares are approximate.", "A shell's centre is the mean energy of the middle 80% of its filled states, over all its element's atoms, and its marks are the means around their 10% and 90% points. Its count includes its share of the bonds, so a formally empty shell has one too.", "What a shell has below the lowest energy that is counted, as in the 2s bands of N, O and F, is left out, so its count can be short.", "Energies are from the valence-band top, and states are counted down to −12 eV, or −17 for Sb 5s. A shell may have gaps between its marks, so its centre is a mean and needn't be a level. Weight in a distant band can pull a mark far out, and the centre too.", "The shares of the highest filled and the lowest empty state are means over any states that are degenerate with them. Those within 0.3 eV can differ, since a flatter band nearby can outweigh that state.", "The rest of the states lies in shells that aren't named, such as most elements' outer s, or in no orbital, as between the atoms. Most metals' empty p shells aren't projected on, so their neighbours' counts and shares take in part of that weight.", "The empty d shell of Ca is projected on for the shares, and not for the counts.", "The d shell of Ca is wide enough to take in part of the neighbours' states, so its weight in the filled states can be too high.", "These states are calculated without spin–orbit coupling, which would split Sb 5p.", "The remaining notes are on the crystal's structure and ground state.", "The gap of a halide in r²SCAN is typically 25 to 35% too narrow, by our tests."], "values": {"filled_shells": {"Sb 5s": {"electrons_per_atom": 1.7, "centre_eV": -4.95, "lower_mark_eV": -8.4, "upper_mark_eV": -0.1}, "Sb 5p": {"electrons_per_atom": 1.1, "centre_eV": -3.96, "lower_mark_eV": -5.2, "upper_mark_eV": -0.2}, "F 2p": {"electrons_per_atom": 5.7, "centre_eV": -3.33, "lower_mark_eV": -5.2, "upper_mark_eV": -2.2}}, "shares_within_0.3_eV_of_the_valence_band_top_percent": {"F 2p": 51, "Sb 5s": 33, "Sb 5p": 13, "Ca 3d": 1, "the rest": 2}, "shares_within_0.3_eV_of_the_conduction_band_bottom_percent": {"Sb 5p": 59, "F 2p": 11, "Ca 3d": 5, "Sb 5s": 1, "the rest": 24}, "shares_of_the_highest_filled_state_percent": {"F 2p": 50, "Sb 5s": 35, "Sb 5p": 13, "Ca 3d": 1, "the rest": 2}, "shares_of_the_lowest_empty_state_percent": {"Sb 5p": 57, "F 2p": 10, "Ca 3d": 5, "the rest": 27}}, "structure": {"cell": {"a": 8.476, "b": 6.852, "c": 8.442, "beta": 108.54}, "sites": [["Ca", "4a", 0, 0.0042, 0], ["Sb", "4a", 0.013, 0.4555, 0.7748], ["F", "4a", 0.0238, 0.122, 0.7554], ["F", "4a", 0.2315, 0.4984, 0.9799], ["F", "4a", 0.2615, 0.0773, 0.1513], ["F", "4a", 0.4439, 0.1603, 0.4585], ["F", "4a", 0.4496, 0.2151, 0.8579]], "relaxed_in": "r²SCAN", "starting_structure": "a calculated one from the Alexandria database"}, "ground_state": {"method": "r²SCAN", "program": "our DFT code", "energy_above_hull_meV_per_atom": 61, "magnetic_order": "none"}, "notes_on_the_results": {"notes": ["The remaining notes are on the crystal's structure and ground state.", "Another structure of this formula, one from the Materials Project in space group Cmcm, lies 51 meV per atom below the crystal."]}, "run_times": {"this_property": ["Our DFT code, r²SCAN single point with density of states, 2 runs (14 atoms, 75 k-points, 847-point k-mesh for the density of states): 59 to 64 s each on 16 vCPUs (Intel Xeon).", "Of these, the runs added for the analysis of the shells (methods run: r²SCAN) used 16 vCPU-minutes.", "Of these, the runs added for the analysis of the band edges (methods run: r²SCAN) used 17 vCPU-minutes.", "A calculation may also rest on runs that weren't added for it."]}}